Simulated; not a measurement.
{"formula": "VZn", "space_group": "P4/mmm", "property": "electric field gradients and quadrupole couplings", "method": {"name": "r²SCAN", "program": "dft", "known_error": "In our tests on 74 crystals, none a known magnet or with a U, 83 quadrupole couplings lay typically 10% from the measured ones, but small ones can be far off, and in four salts with nearly degenerate d orbitals Fe's Mössbauer splittings were mostly 1.6 to 3 times too large."}, "notes": ["The gradients are for atoms at rest. Vzz is the tensor's principal value of largest size. A coupling is the size of eQVzz/h, for the isotope's tabulated quadrupole moment Q (Stone, IAEA, INDC(NDS)-0833, 2021).", "The gradients are those of the magnetic state, whose order, uneven filling of the orbitals or slight distortion can give a site a gradient or an asymmetry that the structure's symmetry forbids. Where it makes a site's atoms differ, the largest is given. An NQR line leaves out the hyperfine field of that order, which would split it.", "The remaining notes are on the crystal's structure and ground state.", "r²SCAN can give a metal moments that are too large, or that the real one lacks, and can choose the wrong order.", "r²SCAN's large moments on V made several metals' volumes over 5% too large in our tests."], "caution": "Some of these results are doubtful; see the notes after them.", "values": {"sites": {"V": {"Vzz_1e21_V_per_m2": -0.86, "asymmetry": 0.0, "Vzz_axis": "along c", "isotope": "51V", "quadrupole_coupling_size_MHz": 1.08, "highest_NQR_line_MHz": 0.231}, "Zn": {"Vzz_1e21_V_per_m2": -6.11, "asymmetry": 0.0, "isotope": "67Zn", "quadrupole_coupling_size_MHz": 18.0, "highest_NQR_line_MHz": 5.41}}}, "structure": {"cell": {"a": 2.596, "c": 4.101}, "sites": [["V", "1a", 0, 0, 0], ["Zn", "1d", 0.5, 0.5, 0.5]], "relaxed_in": "r²SCAN", "starting_structure": "a calculated one from the Open Quantum Materials Database"}, "ground_state": {"method": "r²SCAN", "program": "dft", "energy_above_hull_meV_per_atom": 0, "magnetic_order": "antiferromagnetic"}, "notes_on_the_results": {"notes": ["By Löwdin's projections, V's d orbitals hold 4.18 electrons, and dxy + dx²−y² − (dxz + dyz)/2 − dz² is −0.06, with z along the axis of Vzz. These counts move charge from anions to cations, so they compare only between sites with like neighbours, and to about 0.03 electron. A positive imbalance makes Vzz more positive, but uneven p orbitals, which aren't counted, often outweigh it.", "At Zn, a coarser mesh of k-points may change the gradient by up to a quarter, or by 0.04 × 10²¹ V/m² where it is small.", "The remaining notes are on the crystal's structure and ground state.", "The crystal's relaxation began in space group Cmmm with 2 atoms in the primitive cell, and ended within 0.03 Å of the higher symmetry of space group P4/mmm."]}, "run_times": {"this_property": ["r²SCAN single point with electric field gradients, 2 runs (4 atoms, spin-polarised): 34 s (7,776 k-points) and 57 s (18,000 k-points) on 16 vCPUs (Intel Xeon).", "r²SCAN single point (4 atoms, 3,888 k-points, spin-polarised): 43 s on 4 vCPUs (Intel Xeon).", "Together these used 27 vCPU-minutes."]}}